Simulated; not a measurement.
{"formula": "CaSb2F8", "space_group": "C2/m", "property": "orbital make-up of the electronic states", "method": {"name": "r²SCAN+rVV10, with Löwdin's projections of the states", "program": "our DFT code", "known_error": "In our tests on 61 crystals, our DFT code and VASP agreed within 0.05 eV on a centre and 1 point on a share nine times in ten, but another choice of orbitals often changes a share by 10 to 60% of itself, and typically moves a centre by 0.1 eV, or by 0.3 for an early metal's d and 0.7 for a metal's p."}, "notes": ["Our DFT code projects the states on free atoms' orbitals, made orthogonal by Löwdin's method, and our own script averages over energy, so counts and shares are approximate.", "A shell's centre is the mean energy of the middle 80% of its filled states, over all its element's atoms, and its marks are the means around their 10% and 90% points. Its count includes its share of the bonds, so a formally empty shell has one too.", "What a shell has below the lowest energy that is counted, as in the 2s bands of N, O and F, is left out, so its count can be short.", "Energies are from the valence-band top, and states are counted down to −12 eV, or −17 for Sb 5s. A shell may have gaps between its marks, so its centre is a mean and needn't be a level. Weight in a distant band can pull a mark far out, and the centre too.", "The shares of the highest filled and the lowest empty state are means over any states that are degenerate with them. Those within 0.3 eV can differ, since a flatter band nearby can outweigh that state.", "The rest of the states lies in shells that aren't named, such as most elements' outer s, or in no orbital, as between the atoms. Most metals' empty p shells aren't projected on, so their neighbours' counts and shares take in part of that weight.", "The empty d shell of Ca is projected on for the shares, and not for the counts.", "The d shell of Ca is wide enough to take in part of the neighbours' states, so its weight in the filled states can be too high.", "These states are calculated without spin–orbit coupling, which would split Sb 5p.", "The remaining notes are on the crystal's structure and ground state.", "The gap of a halide in r²SCAN+rVV10 is typically 25 to 35% too narrow, by our tests."], "values": {"filled_shells": {"Sb 5s": {"electrons_per_atom": 1.7, "centre_eV": -4.93, "lower_mark_eV": -8.5, "upper_mark_eV": -0.2}, "Sb 5p": {"electrons_per_atom": 1.1, "centre_eV": -3.88, "lower_mark_eV": -5.2, "upper_mark_eV": -0.3}, "F 2p": {"electrons_per_atom": 5.7, "centre_eV": -3.37, "lower_mark_eV": -5.4, "upper_mark_eV": -2.1}}, "shares_within_0.3_eV_of_the_valence_band_top_percent": {"F 2p": 47, "Sb 5s": 37, "Sb 5p": 14, "Ca 3d": 1, "the rest": 2}, "shares_within_0.3_eV_of_the_conduction_band_bottom_percent": {"Sb 5p": 72, "F 2p": 11, "Ca 3d": 2, "Sb 5s": 1, "the rest": 15}, "shares_of_the_highest_filled_state_percent": {"F 2p": 47, "Sb 5s": 38, "Sb 5p": 15, "the rest": 1}, "shares_of_the_lowest_empty_state_percent": {"Sb 5p": 73, "F 2p": 9, "Ca 3d": 2, "Sb 5s": 1, "the rest": 16}}, "structure": {"cell": {"a": 9.615, "b": 7.192, "c": 5.158, "beta": 106.9}, "sites": [["Ca", "2a", 0, 0, 0], ["Sb", "4i", 0.3389, 0, 0.6805], ["F", "4i", 0.1377, 0, 0.7041], ["F", "4i", 0.3891, 0, 0.0806], ["F", "8j", 0.1554, 0.2121, 0.2395]], "relaxed_in": "r²SCAN+rVV10", "starting_structure": "a calculated one from the Alexandria database"}, "ground_state": {"method": "r²SCAN+rVV10", "program": "our DFT code", "energy_above_hull_meV_per_atom": 23, "magnetic_order": "none"}, "run_times": {"this_property": ["Our DFT code, r²SCAN+rVV10 single point with density of states, 2 runs (11 atoms, 5×5×5 k-mesh, 1,100-point k-mesh for the density of states): 12 to 17 s each on 16 vCPUs (AMD EPYC).", "Of these, the runs added for the analysis of the shells (methods run: r²SCAN+rVV10) used 4.5 vCPU-minutes.", "Of these, the runs added for the analysis of the band edges (methods run: r²SCAN+rVV10) used 3.2 vCPU-minutes.", "A calculation may also rest on runs that weren't added for it."]}}